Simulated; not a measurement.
{"formula": "ZrSiO4", "space_group": "I4_1/amd", "property": "a dopant's or impurity's charge states, levels and formation energy", "of": {"defect": "Ba on Zr's site"}, "series": ["Guests on Zr's site in ZrSiO4 (I4_1/amd)", "Ba on Zr's site in different crystals"], "results": {"r²SCAN": {"method": {"name": "r²SCAN supercell at one k-point, searched from several starting structures in PBEsol, corrected for its size, and set against HSE06's band edges, with the energies of the states that are stable or nearly so from a larger supercell of 252 atoms", "program": "VASP 6.6.1 for the supercells and the alignment of the band edges, and our DFT code for the host's permittivities, gap in HSE06 and competing phases, with our own scripts for the search, the relaxations and the size correction", "known_error": "As it's run here, against 16 measured levels of s and p elements on a site (12 in Si or Ge), this method was 0.09 eV off on average, or 7% of the gap (34% at worst), where guessing mid-gap is 31% off. That passed our mark. It gave no value for 2 more. The tests of the method as it's run here weren't blind: the calculation, and our rules for which values count, were refined after results on those cases had been seen, though nothing was fitted to them. Localised holes have come out as much as 0.8 eV too deep, which for Zn in Ga₂O₃ was 108% of the measured depth. Formation energies were checked only for 8 interstitial 3d metals in Si, and were 0.43 eV (16%) from measured ones on average, and mostly too low.", "formation_energies": "They are VASP's, all lowered by 0.07 eV, which is our DFT code's difference from it on single points at a charge of −2, each with its own elements. That is because VASP's PAW files here are lighter."}, "values": {"host_band_gap_in_HSE06_eV": 6.45, "stable_charges": [0, -1, -2], "further_charges_may_be_stable": true, "transition_levels": [{"charges": "0/-1", "above_valence_band_eV": null, "below_conduction_band_eV": null}, {"charges": "-1/-2", "rests_on": "the carrier's orbital in the distorted cell without it, which avoids self-interaction", "above_valence_band_eV": 1.57, "below_conduction_band_eV": 4.87, "kind": "hole localised at the defect"}], "formation_energy_with_fermi_level_at_valence_band_top_eV": {"0": null, "-1": 8.39, "-2": 9.96}, "formation_energy_with_fermi_level_in_mid_gap_eV": 3.51, "growth_for_these_energies": {"favours_the_defect": "most", "chemical_potentials_from_elements_at_0_K_eV": {"Ba": -5.82, "Zr": -9.04}, "in_equilibrium_with": ["O₂ gas at 1000 K and 1 bar", "solid BaZrSi₂O₇ (structure by analogy)"]}, "unpaired_electrons": {"-1": 1, "-2": 0}}, "bader_charges": {"method": "Bader's partition of r²SCAN's density in our DFT code, on VASP's structures and spins, in units of e. They are usually much smaller than formal charges.", "by_the_cell's_charge": {"−2": {"guest": 1.58, "atom_that_it_replaces": 2.77, "nearest_neighbours": [{"element": "O", "count": 8, "mean_charge": -1.54, "in_the_perfect_crystal": -1.52}]}}}, "second_code": {"method": "Our DFT code repeated the stable states in r²SCAN as single points on VASP's structures and spins, with its own PAW files and its own energies of the elements. It then searched each for a lower electronic state, with the spin free and the atoms held. The structures, the band edges, any change in a larger supercell and any hydrogen-like estimate are taken from the first calculation, so those aren't checked. For a localised carrier only the closed shell at its structure was repeated, since its energy is taken from that.", "levels_above_valence_band": {"(−1/−2)": {"VASP_eV": 1.57, "dft_eV": 1.55, "difference_as_percent_of_the_gap": -0.3}}, "formation_energy_from_the_elements_in_mid_gap": {"VASP_eV": 6.8, "dft_eV": 6.73, "difference_as_percent": -1.0}, "search_by_charge": {"−2": "It found no state more than 0.05 eV lower."}}}, "HSE06": {"method": {"name": "HSE06 supercell at one k-point, with the atoms relaxed from where r²SCAN left them after a search in PBEsol, and also from where the other hybrid did, and corrected for its size, with r²SCAN's changes of energy in a larger supercell of 252 atoms", "program": "Our DFT code, after the semilocal runs in VASP 6.6.1, with our own scripts for the search, the relaxations and the size correction", "known_error": "As it's run here, against 18 measured levels of s and p elements on a site (13 in Si or Ge), this method was 0.08 eV off on average, or 9% of the gap (36% at worst), and mostly too high, where guessing mid-gap is 32% off. That passed our mark. The tests of the method as it's run here weren't blind: the calculation, and our rules for which values count, were refined after results on those cases had been seen, though nothing was fitted to them. It usually binds a localised hole less deeply than the study in r²SCAN does."}, "values": {"host_band_gap_eV": 6.46, "stable_charges": [0, -1, -2], "further_charges_may_be_stable": true, "transition_levels": [{"charges": "0/-1", "above_valence_band_eV": 0.85, "below_conduction_band_eV": 5.61}, {"charges": "-1/-2", "above_valence_band_eV": 1.18, "below_conduction_band_eV": 5.27}], "capture_of_a_carrier": {"charge_before": -1, "captures": "electron", "zero_phonon_line_eV": 5.27, "relaxation_energy_eV": 1.08, "mean_phonon_energy_meV": 84, "huang_rhys_factor": 12.8, "classical_barrier_to_nonradiative_capture_eV": 4.09, "emission_peak_if_radiative_eV": 4.2, "emission_width_at_300_K_eV": 0.74}}}, "DD-RSH-CAM": {"method": {"name": "DD-RSH-CAM supercell at one k-point, with the atoms relaxed from where r²SCAN left them after a search in PBEsol, and also from where the other hybrid did, and corrected for its size, with r²SCAN's changes of energy in a larger supercell of 252 atoms", "program": "Our DFT code, after the semilocal runs in VASP 6.6.1, with our own scripts for the search, the relaxations and the size correction", "known_error": "As it's run here, against 16 measured levels of s and p elements on a site (13 in Si or Ge), this method was 0.10 eV off on average, or 10% of the gap (42% at worst), and mostly too high, where guessing mid-gap is 31% off. That passed our mark. It gave no value for 2 more. The tests of the method as it's run here weren't blind: the calculation, and our rules for which values count, were refined after results on those cases had been seen, though nothing was fitted to them. Localised holes have come out over 1 eV too deep, which for Li in MgO is over 150% of the measured depth."}, "values": {"host_band_gap_eV": 8.0, "stable_charges": [0, -1, -2], "further_charges_may_be_stable": true, "transition_levels": [{"charges": "0/-1", "above_valence_band_eV": 1.8, "below_conduction_band_eV": 6.2}, {"charges": "-1/-2", "above_valence_band_eV": 2.13, "below_conduction_band_eV": 5.87}], "capture_of_a_carrier": {"charge_before": -1, "captures": "electron", "zero_phonon_line_eV": 5.87, "relaxation_energy_eV": 1.5, "mean_phonon_energy_meV": 85, "huang_rhys_factor": 17.5, "classical_barrier_to_nonradiative_capture_eV": 3.19, "emission_peak_if_radiative_eV": 4.37, "emission_width_at_300_K_eV": 0.87}}}}, "agreement": "The functionals r²SCAN, HSE06 and DD-RSH-CAM agree that this defect can turn negative (an acceptor level), and that it is stable at a charge of 0, −1 and −2. A level counts here however deep it is, and needn't dope the crystal. Further charges may be stable in each. Of the levels that can be compared, (−1/−2) differs most: r²SCAN, HSE06 and DD-RSH-CAM put it 24%, 18% and 27% of the way up their gaps, and differ by 9% of the gap. Levels that aren't settled in r²SCAN are left out of this comparison, and may differ more. These results aren't independent: the hybrids start from r²SCAN's structures and spins, or from each other's, and try no other charge, and r²SCAN takes HSE06's band edges.", "formation_energy_from_the_elements_in_mid_gap": {"about": "The guest comes from its element at 0 K, and any atom that it replaces returns to its own, so no compound limits their chemical potentials. The Fermi level is in the middle of HSE06's gap, and each method has its own lowest charge there. The elements have r²SCAN's structures and magnetic orders in each method, but for weak moments and moves worth under 0.05 eV, and any change that r²SCAN found in a larger supercell is added in each. Unless it's noted otherwise, the r²SCAN and rev-vdW-DF2 values are VASP's, shifted by our DFT code's difference from it on single points in r²SCAN. The HSE06 value comes from the same code and supercells as its levels, with no dispersion forces. The rev-vdW-DF2 value comes from single points in VASP on r²SCAN's structures and spins, at each charge within 0.5 eV of the lowest in r²SCAN. HSE06's and rev-vdW-DF2's formation energies haven't been checked against measurements. HSE06's value rests on elemental Zr, and a hybrid is poorly suited to a metal with partly filled d bands.", "r²SCAN": {"program": "VASP, shifted towards our DFT code", "charge": -2, "energy_eV": 6.73}, "HSE06": {"program": "our DFT code", "charge": -2, "energy_eV": 6.54, "by_charge_with_fermi_level_at_valence_band_top_eV": {"0": 10.97, "−1": 11.81, "−2": 13.0}}, "rev-vdW-DF2": {"program": "VASP, shifted towards our DFT code", "charge": -2, "energy_eV": 6.38}, "agreement": {"on_the_sign": "they agree", "spread_eV": 0.35, "spread_as_percent_of_the_mean_size": 5}}, "explaining_quantities": {"about": "These are for the first supercell, and the charges that came out stable, except those whose energy is only an estimate. Each functional relaxes from the last one's structure, and stops once it's predicted to gain under 8 meV more (16 in r²SCAN, after its first step), so distances may be a few hundredths of an Å off its own minimum, or still the last one's. One k-point can split bonds that should be equal, by as much as 6% for a soft centre in a narrow gap, and so a splitting of that size doesn't show a real distortion. A guest's move off its site may be false too. Orbitals are Kohn–Sham ones at the supercell's one k-point, which misses the band edges, and count from that functional's own valence-band top with no correction for the cell's charge, so they aren't transition levels. The nearest atoms needn't all be bonded.", "host_band_edges_on_r²SCAN's_structure_with_the_mean_potentials_aligned": {"r²SCAN": {"valence_band_top_eV": 0.0, "conduction_band_bottom_eV": 5.23}, "HSE06": {"valence_band_top_eV": -0.82, "conduction_band_bottom_eV": 5.63}}, "host_static_permittivity_in_r²SCAN_principal_values": [11.9, 12.6, 12.6], "r²SCAN": {"moments_and_shares": "within VASP's atomic spheres", "nearest_atoms_of_the_replaced_atom_Å": {"O": [2.13, 2.13, 2.13, 2.13, 2.28, 2.28, 2.28, 2.28]}, "by_charge": {"-1": {"nearest_atoms_Å": {"O": [2.34, 2.35, 2.38, 2.38, 2.55, 2.55, 2.56, 2.56]}, "guest_off_its_site_Å": 0.03, "largest_move_of_a_host_atom_Å": 0.3, "percent_of_the_trapped_carrier_on_the_guest": 13}, "-2": {"nearest_atoms_Å": {"O": [2.39, 2.39, 2.39, 2.39, 2.57, 2.57, 2.57, 2.57]}, "guest_off_its_site_Å": 0.0, "largest_move_of_a_host_atom_Å": 0.3, "the_cell's_moment_μB": 0, "highest_filled_orbital": {"eV": 0.42, "percent_on_the_guest": 9}, "lowest_empty_orbital": {"eV": 5.21, "percent_on_the_guest": 0}}}}, "HSE06": {"moments_and_shares": "Hirshfeld's and Voronoi's, in our DFT code", "nearest_atoms_of_the_replaced_atom_Å": {"O": [2.14, 2.14, 2.14, 2.14, 2.27, 2.27, 2.27, 2.27]}, "by_charge": {"0": {"nearest_atoms_Å": {"O": [2.34, 2.34, 2.35, 2.35, 2.52, 2.52, 2.53, 2.53]}, "guest_off_its_site_Å": 0.01, "largest_move_of_a_host_atom_Å": 0.26, "the_cell's_moment_μB": 2, "moment_on_the_guest_μB": 0.19, "highest_filled_orbital": {"eV": -0.01, "percent_on_the_guest": 0}, "lowest_empty_orbital": {"eV": 1.21, "percent_on_the_guest": 10}}, "-1": {"nearest_atoms_Å": {"O": [2.35, 2.35, 2.39, 2.39, 2.55, 2.55, 2.55, 2.55]}, "guest_off_its_site_Å": 0.03, "largest_move_of_a_host_atom_Å": 0.3, "the_cell's_moment_μB": 1, "moment_on_the_guest_μB": 0.1, "highest_filled_orbital": {"eV": 0.43, "percent_on_the_guest": 8}, "lowest_empty_orbital": {"eV": 1.21, "percent_on_the_guest": 11}}, "-2": {"nearest_atoms_Å": {"O": [2.39, 2.39, 2.39, 2.39, 2.57, 2.57, 2.57, 2.57]}, "guest_off_its_site_Å": 0.0, "largest_move_of_a_host_atom_Å": 0.3, "the_cell's_moment_μB": 0, "highest_filled_orbital": {"eV": 0.44, "percent_on_the_guest": 8}, "lowest_empty_orbital": {"eV": 6.41, "percent_on_the_guest": 0}}}}, "DD-RSH-CAM": {"moments_and_shares": "Hirshfeld's and Voronoi's, in our DFT code", "nearest_atoms_of_the_replaced_atom_Å": {"O": [2.14, 2.14, 2.14, 2.14, 2.27, 2.27, 2.27, 2.27]}, "by_charge": {"0": {"nearest_atoms_Å": {"O": [2.4, 2.4, 2.46, 2.46, 2.54, 2.54, 2.55, 2.55]}, "guest_off_its_site_Å": 0.07, "largest_move_of_a_host_atom_Å": 0.38, "the_cell's_moment_μB": 2, "moment_on_the_guest_μB": 0.09, "highest_filled_orbital": {"eV": 0.01, "percent_on_the_guest": 3}, "lowest_empty_orbital": {"eV": 3.75, "percent_on_the_guest": 5}}, "-1": {"nearest_atoms_Å": {"O": [2.4, 2.41, 2.41, 2.45, 2.55, 2.55, 2.56, 2.57]}, "guest_off_its_site_Å": 0.07, "largest_move_of_a_host_atom_Å": 0.38, "the_cell's_moment_μB": 1, "moment_on_the_guest_μB": 0.05, "highest_filled_orbital": {"eV": 0.44, "percent_on_the_guest": 7}, "lowest_empty_orbital": {"eV": 3.76, "percent_on_the_guest": 6}}, "-2": {"nearest_atoms_Å": {"O": [2.41, 2.41, 2.41, 2.41, 2.57, 2.57, 2.57, 2.58]}, "guest_off_its_site_Å": 0.0, "largest_move_of_a_host_atom_Å": 0.31, "the_cell's_moment_μB": 0, "highest_filled_orbital": {"eV": 0.43, "percent_on_the_guest": 8}, "lowest_empty_orbital": {"eV": 7.92, "percent_on_the_guest": 0}}}}}, "structure": {"host": {"relaxed_in": "r²SCAN", "relaxed_by": "our DFT code", "origin_choice": 2, "cell": {"a": 6.623, "c": 5.988}, "sites": [["Zr", "4a", 0, 0.75, 0.125], ["Si", "4b", 0, 0.25, 0.375], ["O", "16h", 0, 0.066, 0.1958]], "starting_structure": "a measured one from the Crystallography Open Database"}, "defect_in_r²SCAN": {"supercell_vectors_Å": [[6.623, -6.623, 5.988], [6.623, 6.623, 5.988], [-6.623, -6.623, 5.988]], "the_16_nearest_atoms_from_the_guest_by_charge_Å": {"-1": [["O", 2.31, 0.0, -0.35], ["O", -2.33, 0.0, -0.35], ["O", -0.03, 2.35, 0.38], ["O", -0.03, -2.35, 0.38], ["O", 1.31, 0.0, 2.19], ["O", -1.34, 0.0, 2.17], ["O", -0.02, 1.34, -2.18], ["O", -0.02, -1.34, -2.18], ["Si", -0.03, 0.0, -3.07], ["Si", -0.02, 0.0, 3.09], ["Zr", -0.03, 3.31, -1.5], ["Zr", -0.03, -3.31, -1.5], ["Zr", 3.31, 0.0, 1.6], ["Zr", -3.34, 0.0, 1.56], ["Si", 3.39, 0.0, -1.55], ["Si", -3.42, 0.0, -1.52]], "-2": [["O", 2.36, -0.01, -0.37], ["O", 0.0, 2.36, 0.36], ["O", -2.36, -0.01, -0.36], ["O", 0.0, -2.36, 0.36], ["O", 1.34, 0.0, 2.2], ["O", 0.0, 1.33, -2.2], ["O", -1.34, -0.01, 2.2], ["O", 0.0, -1.34, -2.2], ["Si", 0.0, -0.01, 3.08], ["Si", 0.0, 0.0, -3.08], ["Zr", 3.3, 0.0, 1.51], ["Zr", 0.0, 3.3, -1.51], ["Zr", -3.31, -0.01, 1.51], ["Zr", 0.0, -3.31, -1.51], ["Si", 0.0, 3.43, 1.53], ["Si", 3.44, 0.0, -1.53]]}}}, "notes": {"on all the methods": ["Charges from 0 to −2 were calculated, in a supercell of 96 atoms whose images lie 11.1 Å apart. There, at one mean-value k-point, away from Γ, VASP relaxed 29 defect structures with PBEsol, and then, with r²SCAN, the best at each charge that the defect held. A relaxation stops, often at its first step in the second functional, once it is predicted to gain under 4 meV more in the first or 8 meV in the second (16 after its first step), and that gain is counted. One that runs out of steps may have up to 50 meV left. The size correction (after Kumagai and Oba) uses a static permittivity of 11.9 to 12.6 by axis. Of the structures in PBEsol, 16 began from random distortions, at charges of 0 and −2. Where PBEsol left other forms near the best there, the lowest few were relaxed in r²SCAN too. That stage found no clearly lower state that is counted.", "Only the nearest neighbours are listed, so longer bonds may be left out.", "Every value leaves out spin–orbit coupling, which in r²SCAN hardly changes the host's gap.", "The host was relaxed with its symmetry kept. On a coarser k-mesh that both codes took, VASP's gap with the supercell's PAW files differs from our DFT code's in HSE06 by +0.007 eV (+0.1%), and in DD-RSH-CAM by +0.024 eV (+0.3%).", "DD-RSH-CAM's share of exact exchange comes from the electronic permittivity in r²SCAN, and wasn't made self-consistent. Fitted to the screening in the random-phase approximation on r²SCAN's bands, its inverse range is 1.47 Å⁻¹.", "The search can still miss a lower structure. In 91 settled defects of a random sample, twelve further random starting structures at each charge that they held lowered the least energy at some Fermi level by over 0.1 eV in 11, in r²SCAN's first supercell. The median of those falls was 0.4 eV (17% of the gap), and the largest 1.9 eV. Counting unstable charges too, 27 of 424 states fell by over 0.1 eV. This record's values include no such further random structures.", "To scale any error here, 0.1 eV is 1.6% of this crystal's gap in HSE06. The tests and other runs of ours that the methods' notes cite mostly used earlier builds of the programs."], "on r²SCAN": ["Aligned by the mean electrostatic potential, HSE06's valence-band top lies 0.82 eV below r²SCAN's, and its conduction-band bottom 0.40 eV above r²SCAN's, whose gap is 5.23 eV with the supercell's settings. Unless it is said below, a deep level stays put while those edges move, so its depth changes by that edge's shift.", "With r²SCAN, VASP also relaxed the states that are stable or nearly so in a larger supercell, of 252 atoms whose images lie 14.5 Å apart, and corrected them likewise. That changed their energies by −0.22 eV at −1 with the hole trapped and −0.17 eV at −2. The results include those changes, while the structures are the first cell's. Any other charge takes the change of the nearest one that was repeated without a trapped carrier. Counting from the valence-band top, the first cell alone gave (0/−1) not settled; (−1/−2) at 1.52 eV. A still larger cell might move the formation energy by up to as much again, either way.", "The level (0/−1) isn't given: a further hole may well be held like the one before it, but this method can't show how deeply. At the level (−1/−2) the hole is localised on and around one O (one with 1 Ba, 1 Si and 1 Zr neighbours). Its energy is taken from the orbital that it empties, in the distorted cell with that orbital filled, since r²SCAN would spread it out, and moves with the valence-band top from r²SCAN to HSE06. It isn't known whether the defect can turn positive.", "At a charge of −2, it has 8 O at 2.39 to 2.57 Å, where Zr had 8 O at 2.14 to 2.27 Å. At a charge of −1 the defect has the localised hole. 34% of its orbital is on one O, with 29% in all on two more O and 13% on one Ba, up to 4.6 Å away. The first O's bond to Si, of 1.58 Å, lengthens by 0.03 Å, its bond to Zr, of 2.10 Å, lengthens by 0.08 Å, and its bond to Ba, of 2.39 Å, shortens by 0.05 Å.", "The following capture's numbers are only for information, and aren't settled, since the carrier is loosely trapped, and in an earlier test in GaN such a one's emission came out 0.8 eV too low, or 23% of its gap. At a charge of −1 the defect can capture an electron from the conduction-band bottom, which frees 4.87 eV. The atoms then move, by 1.3 amu^½ Å in mass-weighted distance, and give 1.11 eV to phonons, so the emission peaks at 3.77 eV. That relaxation includes its change of +0.34 eV from the first supercell to the larger one in r²SCAN. Of the first supercell's 0.77 eV, 0.34 eV is the correction for the cell's size, mostly for the ions' polarisation beyond it. The motion and its forces are only those within the cell. By the forces that set off that motion, the phonons' mean energy is 83 meV, and so the Huang–Rhys factor is 13. That makes the band 0.71 eV wide at half its height in the cold, and 0.74 eV at 300 K. The two states' parabolas cross 3.2 eV up, which is the classical barrier to capture without light. Any error in HSE06's gap passes into these energies.", "At a charge of 0 at least one starting structure didn't settle, or moved atoms too far out for this cell, and is left out.", "These further numbers aren't settled. A state at a charge of 0 isn't counted, since this method can't put a further, loosely held hole on the same footing as the trapped first one. If it is counted, then by r²SCAN's own states, at 0, −1 and −2, without the trapped one, (0/−2) lies 1.48 eV above the valence-band top, and the metastable (0/−1) lies 2.19 eV above the valence-band top. A carrier in a wide orbital is counted from its band edge there, and moves with it from r²SCAN to HSE06. The energy of so spread a hole depends on the cell. At its one k-point, the perfect crystal's highest filled level lies 0.02 eV below the valence-band top.", "By this method a hole also traps itself in the perfect crystal, by 0.32 eV, so no more than the rest of its depth binds it to the defect.", "These numbers aren't settled, and are only for information. With the Fermi level at the valence-band top, the formation energy came out at 8.20 eV or less at a charge of 0. A bound isn't a run's energy, but that of the next charge with a weakly bound carrier added.", "O₂ is taken as no richer than at 1000 K and 1 bar, and all else is at 0 K. With the Fermi level less than 1.47 eV below the conduction-band bottom its energy is below zero, so it would form until it had pushed the Fermi level back.", "In GaN, two holes that spread as far over their neighbours as this one still came out about 0.2 eV too deep, or 6% of its gap, in the larger supercell. HSE06 often makes so wide a gap too narrow, by a few tenths of an eV or, in the widest, by over 2 eV, so levels may lie further from one edge or both than is given, and one just inside the true gap may be missed. The edges' error also passes into the formation energies of charged states, and of those with a shallow or localised carrier.", "The chemical potentials rest on energies at 0 K in r²SCAN, by our DFT code, of the elements, the host and any competing phases, each relaxed within its symmetry and searched for lower magnetic states in small cells. Those phases were picked from lists of known and predicted crystals by earlier calculations and learned potentials' estimates, so one may have been missed. Unmeasured cells that seem to be only the host with a little of the guest weren't counted.", "The formation energy depends only on the difference between the two chemical potentials, and other pairs may give the same.", "The potentials depend on a compound of which our lists have no measured structure. If it isn't really so stable, the defect would usually cost less."], "on HSE06": ["Our DFT code then relaxed the perfect cell and five of the defect's structures in HSE06, on the same lattice. The perfect cell's atoms moved by up to 0.01 Å, which gained 0.01 eV, and the defect's structures were given the same moves beforehand. The valence-band top and the gap of 6.46 eV are HSE06's by our DFT code for the crystal's own cell, whose atoms were relaxed likewise, but on a k-mesh and with its symmetry kept. That widened the gap by 0.01 eV.", "At each structure's end our DFT code searched for a lower electronic state, with the net spin free. The atoms were held in that search, so it can miss a state that is lower only once they have moved. For the states that count it found none more than 0.03 eV lower.", "At a charge of 0 the defect was also relaxed from the structure and spin that it has in DD-RSH-CAM, which gave no clearly lower state that it holds tightly.", "With r²SCAN, VASP also relaxed the states that are stable or nearly so in a larger supercell, of 252 atoms whose images lie 14.5 Å apart, and corrected them likewise. That changed their energies by −0.22 eV at −1 and −0.17 eV at −2. HSE06 wasn't run in that cell, and its energies at those charges are given the same changes. Any other charge takes the change of the nearest one that was repeated without a trapped carrier. Where its own hole is spread and not trapped, that state takes the change of the one without it.", "As the Fermi level rises through the gap, the defect's charge goes from 0 to −1, then −2. (0/−1) lies 0.85 eV above the valence-band top and 5.61 eV below the conduction-band bottom. (−1/−2) lies 1.18 eV above the valence-band top and 5.27 eV below the conduction-band bottom. No positive state was found to be stable in the gap.", "Counting from the valence-band top, the study from r²SCAN's energies, in HSE06's gap of 6.45 eV on r²SCAN's structure, has (0/−1) not settled; (−1/−2) at 1.57 eV. That study's energy at a charge of −1 isn't plain r²SCAN's, whose self-interaction tends to spread a carrier. The trapped hole's energy is taken from its orbital, as calculated in the same structure without that carrier.", "At a charge of −2, it has 8 O at 2.39 to 2.57 Å, where Zr had 8 O at 2.14 to 2.27 Å. At a charge of −1, with one unpaired electron and 62% of the atoms' spin on three O, it has 8 O at 2.35 to 2.55 Å, where Zr had 8 O at 2.14 to 2.27 Å. At a charge of 0, with two unpaired electrons, it has 8 O at 2.34 to 2.53 Å, where Zr had 8 O at 2.14 to 2.27 Å.", "The defect's own relaxation in HSE06 gained 0.02 eV at 0, 0.01 eV at −1 and 0.01 eV at −2. With self-interaction taken out, the study in r²SCAN traps a hole 1.57 eV from the valence-band top, at a charge of −1. Methods can differ by half an eV or more on such a carrier, even on one structure.", "At a charge of −1 the defect can capture an electron from the conduction-band bottom, which frees 5.27 eV. The atoms then move, by 1.2 amu^½ Å in mass-weighted distance, and give 1.08 eV to phonons, so the emission peaks at 4.20 eV. That relaxation includes its change of +0.34 eV from the first supercell to the larger one in r²SCAN. Of the first supercell's 0.74 eV, 0.33 eV is the correction for the cell's size, mostly for the ions' polarisation beyond it. The motion and its forces are only those within the cell. By the forces that set off that motion, the phonons' mean energy is 84 meV, and so the Huang–Rhys factor is 13. That makes the band 0.71 eV wide at half its height in the cold, and 0.74 eV at 300 K. The two states' parabolas cross 4.1 eV up, which is the classical barrier to capture without light. Any error in HSE06's gap passes into these energies. Stiff modes rule the phonons' mean energy, so the Huang–Rhys factor is a lower bound. This hybrid's light, as it's calculated here, wasn't checked against measurement.", "At a charge of 0 at least one starting structure didn't settle, or moved atoms too far out for this cell, and is left out. No run was made at a positive charge, since the search stops where PBEsol shows no level of the defect's own for more holes, so such a state isn't ruled out.", "HSE06 often makes so wide a gap too narrow, by a few tenths of an eV or, in the widest, by over 2 eV, so levels may lie further from one edge or both than is given, and one just inside the true gap may be missed.", "The search can miss holes that are trapped on separate anions, and the hybrid was given a further start for them only where its notes say so, on one choice of atoms. So a state with several holes may lie lower than any here, by some tenths of an eV or more, which would move or add levels on the valence band's side."], "on DD-RSH-CAM": ["Our DFT code then relaxed the perfect cell and five of the defect's structures in DD-RSH-CAM, on the same lattice. The perfect cell's atoms moved by up to 0.01 Å, which gained 0.12 eV, and the defect's structures were given the same moves beforehand. The valence-band top and the gap of 8.00 eV are DD-RSH-CAM's by our DFT code for the crystal's own cell, whose atoms were relaxed likewise, but on a k-mesh and with its symmetry kept. That narrowed the gap by 0.01 eV. DD-RSH-CAM's share of exact exchange falls from 100% at short range to 26% at long range, which is the inverse of the crystal's electronic permittivity, and is half way between at 0.3 Å. Where a band edge is made of d levels whose shell isn't full, DD-RSH-CAM's gap can be far too wide: by 1 to 3 eV in the monoxides from MnO to NiO (Liu et al., 2020, J. Phys.: Condens. Matter 32, 015502). In our tests it is 0.7 eV too wide in TiO₂, whose shell is empty, and in LiCoO₂, whose cobalt has no moment, it is 6.5 eV where HSE06 gives 4.2.", "At each structure's end our DFT code searched for a lower electronic state, with the net spin free. The atoms were held in that search, so it can miss a state that is lower only once they have moved. For the states that count it found none more than 0.03 eV lower.", "At a charge of 0 the defect was also relaxed from the structure and spin that it has in HSE06, which gave no clearly lower state that it holds tightly.", "With r²SCAN, VASP also relaxed the states that are stable or nearly so in a larger supercell, of 252 atoms whose images lie 14.5 Å apart, and corrected them likewise. That changed their energies by −0.22 eV at −1 and −0.17 eV at −2. DD-RSH-CAM wasn't run in that cell, and its energies at those charges are given the same changes. Any other charge takes the change of the nearest one that was repeated without a trapped carrier. Where its own hole is spread and not trapped, that state takes the change of the one without it.", "As the Fermi level rises through the gap, the defect's charge goes from 0 to −1, then −2. (0/−1) lies 1.80 eV above the valence-band top and 6.20 eV below the conduction-band bottom. (−1/−2) lies 2.13 eV above the valence-band top and 5.87 eV below the conduction-band bottom. No positive state was found to be stable in the gap.", "Counting from the valence-band top, the study from r²SCAN's energies, in HSE06's gap of 6.4 eV, has (0/−1) not settled; (−1/−2) at 1.57 eV. That puts (−1/−2) 4.87 eV below HSE06's conduction-band bottom. That study's energy at a charge of −1 isn't plain r²SCAN's, whose self-interaction tends to spread a carrier. The trapped hole's energy is taken from its orbital, as calculated in the same structure without that carrier.", "At a charge of −2, it has 8 O at 2.41 to 2.58 Å, where Zr had 8 O at 2.15 to 2.26 Å. At a charge of −1, with one unpaired electron and 86% of the atoms' spin on two O, it has 8 O at 2.40 to 2.57 Å, where Zr had 8 O at 2.15 to 2.26 Å. At a charge of 0, with two unpaired electrons and 86% of the atoms' spin on four O, it has 8 O at 2.40 to 2.55 Å, where Zr had 8 O at 2.15 to 2.26 Å.", "The defect's own relaxation in DD-RSH-CAM gained 0.66 eV at 0, 0.25 eV at −1 and 0.02 eV at −2. With self-interaction taken out, the study in r²SCAN traps a hole 1.57 eV from the valence-band top, at a charge of −1. Methods can differ by half an eV or more on such a carrier, even on one structure.", "At a charge of −1 the defect can capture an electron from the conduction-band bottom, which frees 5.87 eV. The atoms then move, by 2.2 amu^½ Å in mass-weighted distance, and give 1.50 eV to phonons, so the emission peaks at 4.37 eV. Of that relaxation, 0.31 eV is the correction for the cell's size, mostly for the ions' polarisation beyond it. The motion and its forces are only those within the cell. By the forces that set off that motion, the phonons' mean energy is 85 meV, and so the Huang–Rhys factor is 18. That makes the band 0.84 eV wide at half its height in the cold, and 0.87 eV at 300 K. The two states' parabolas cross 3.2 eV up, which is the classical barrier to capture without light. Any error in DD-RSH-CAM's gap passes into these energies. Stiff modes rule the phonons' mean energy, so the Huang–Rhys factor is a lower bound. This hybrid's light, as it's calculated here, wasn't checked against measurement.", "At a charge of 0 at least one starting structure didn't settle, or moved atoms too far out for this cell, and is left out. No run was made at a positive charge, since the search stops where PBEsol shows no level of the defect's own for more holes, so such a state isn't ruled out.", "The search can miss holes that are trapped on separate anions, and the hybrid was given a further start for them only where its notes say so, on one choice of atoms. So a state with several holes may lie lower than any here, by some tenths of an eV or more, which would move or add levels on the valence band's side."]}, "run_times": ["HSE06 single point, with a search for lower states, in our DFT code, 2 runs (96 atoms): 385 to 458 s each on 8 vCPUs (AMD EPYC, Intel Xeon).", "HSE06 relaxation, with a search for lower states, in our DFT code, 6 runs (96 atoms): 219 to 3,236 s each on 8 vCPUs (AMD EPYC, Intel Xeon).", "HSE06 band edges of the host in our DFT code (12 atoms): 14 s on 16 vCPUs (AMD EPYC).", "HSE06 relaxation of the host's own cell in our DFT code (12 atoms): 37 s on 8 vCPUs (Intel Xeon).", "HSE06 band edges of the host in our DFT code (12 atoms): 145 s on 8 vCPUs (Intel Xeon).", "DD-RSH-CAM single point, with a search for lower states, in our DFT code, 2 runs (96 atoms): 463 to 680 s each on 8 vCPUs (AMD EPYC, Intel Xeon).", "DD-RSH-CAM relaxation, with a search for lower states, in our DFT code, 6 runs (96 atoms): 500 to 6,210 s each on 8 vCPUs (AMD EPYC, Intel Xeon).", "DD-RSH-CAM band edges of the host in our DFT code (12 atoms): 18 s on 16 vCPUs (AMD EPYC).", "DD-RSH-CAM relaxation of the host's own cell in our DFT code (12 atoms): 68 s on 8 vCPUs (AMD EPYC).", "DD-RSH-CAM band edges of the host in our DFT code (12 atoms): 216 s on 8 vCPUs (Intel Xeon).", "HSE06 single point of a reference in our DFT code, 2 runs (1 to 2 atoms): 19 to 41 s each on 8 vCPUs (AMD EPYC).", "r²SCAN single point, with a search for lower states, in our DFT code, 3 runs (96 atoms): 43 to 165 s each on 8 vCPUs (AMD EPYC, Intel Xeon).", "r²SCAN single point of a reference in our DFT code, 2 runs (1 to 2 atoms): 2 to 8 s each on 8 vCPUs (AMD EPYC)."]}